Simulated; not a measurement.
{"formula": "SrCoAsO6", "space_group": "P312", "property": "relaxed structure and formation energy", "method": {"name": "r²SCAN+U (U = 2.3 eV on Co)", "program": "dft", "known_error": "On oxides and halides with a U in our tests, it missed measured formation enthalpies by 0.03 eV per atom and volumes by 1% on average. Its competing phases and elements may have used any of our builds. Put on one zero, their energies agreed within 0.13 meV per atom in nine of ten, but about one magnetic run in fifty ended in another state."}, "notes": ["A learned potential took the relaxation's first steps, and DFT finished it. No distortion of lower symmetry was looked for, except any that an order of spins or orbitals brings, so the crystal may be unstable against one.", "The hull is built from a list of measured and predicted phases of these elements, in the same method. Most of those were relaxed by a learned potential and then loosely by DFT, which in a few left the potential's cell as it was.", "The energies of the metals with a U, and of O₂, F₂ and Cl₂, each have a shift that is fitted to measured formation enthalpies.", "The formation energy is relative to fcc Sr (ferromagnetic in r²SCAN, unlike the real metal; the moments lower that metal by about 8 meV per Sr atom), Co's fitted energy, black As (not its usual form) and O₂'s fitted energy.", "Our list of phases has no other structure of this formula, so none was compared.", "Its gap is called direct or indirect in the zone of the magnetic cell, which is twice as large as the crystal's primitive cell and folds its bands.", "In our tests on oxides, the gap in r²SCAN with a U missed measured ones by 0.5 eV on average, and was about as often too wide as too narrow.", "r²SCAN+U can choose the wrong magnetic order, or give one to a crystal that really has none."], "caution": "Some of these results are doubtful; see the notes after them.", "structure": {"cell": {"a": 4.875, "c": 5.413}, "sites": [["Sr", "1a", 0, 0, 0], ["Co", "1d", "1/3", "2/3", 0.5], ["As", "1f", "2/3", "1/3", 0.5], ["O", "6l", 0.3896, 0.0032, 0.3073]], "relaxed_in": "r²SCAN+U (U = 2.3 eV on Co)", "before_relaxation": {"source": "a calculated one from the Alexandria database", "space_group": "P312", "cell": {"a": 4.942, "c": 5.455}, "sites": [["Sr", "1a", 0, 0, 0], ["Co", "1d", "1/3", "2/3", 0.5], ["As", "1f", "2/3", "1/3", 0.5], ["O", "6l", 0.3904, 0.0016, 0.3054]]}}, "values": {"formation_energy_eV_per_atom": -1.654, "energy_above_hull_meV_per_atom": 136, "band_gap_eV": 0.98, "gap_is_direct": false, "least_direct_gap_eV": 1.07, "density_g_per_cm3": 4.73, "volume_Å3_per_atom": 12.38, "magnetic_order": "antiferromagnetic", "kind_of_order_is_decided_in_this_method": true, "net_moment_μB_per_formula_unit": 0.0, "dimensions_of_bonding": 3, "is_polar": false, "nearest_neighbours_Å": {"As–O": 1.82, "Co–O": 1.84, "Sr–O": 2.52}, "neighbours": {"Sr": "6 O at 2.52 Å [SrO₆ octahedron, angles 81 to 99°]", "Co": "6 O at 1.84 Å [CoO₆ octahedron, angles 79 to 100°]", "As": "6 O at 1.82 Å [AsO₆ octahedron, angles 80 to 100°]", "O": "1 As at 1.82 Å, 1 Co at 1.84 Å (As–O–Co 100°) and 1 Sr at 2.52 Å"}, "shortest_distances_of_other_pairs_Å": {"Sr–Co": 3.9}, "lowest_mixture_of_other_formulas": [{"formula": "Sr3(AsO4)2", "space_group": "R-3m", "share_of_atoms": 0.361, "formation_energy_eV_per_atom": -2.61, "structure_is_from": "the Materials Project"}, {"formula": "Co3O4", "space_group": "Fd-3m", "share_of_atoms": 0.259, "formation_energy_eV_per_atom": -1.309, "structure_is_from": "the Materials Project"}, {"formula": "SrAs2O6", "space_group": "P6_3/mcm", "share_of_atoms": 0.25, "formation_energy_eV_per_atom": -2.033, "structure_is_from": "the Materials Project"}, {"formula": "O2", "share_of_atoms": 0.13}], "energy_above_that_mixture_meV_per_atom": 136}, "notes_on_the_results": {"notes": ["Through its 6 O, Sr shares corners with 6 Co and 6 As. Through its 6 O, Co shares edges with 3 As, and corners with 6 Sr. Through its 6 O, As shares edges with 3 Co, and corners with 6 Sr.", "Occupations of the d shells' natural orbitals, out of 1 for each spin, with U = 2.3 eV on Co: Co, majority 1.00 × 2, 0.99, 0.64 × 2 and minority 0.99, 0.51 × 2, 0.34 × 2.", "The electrons with a U may settle in several states, and this is the lowest that a search found in this cell."]}, "run_times": {"relaxation_and_ground_state": ["The learned potential PET-OMat, first guess at the structure, which DFT may not use (9 atoms): 11 s on 4 vCPUs (AMD EPYC).", "r²SCAN+U single point, 16 runs: from 9 s (9 atoms, 6×6×6 k-mesh, light settings) to 27 s (9 atoms, 8×8×8 k-mesh, spin-polarised) on 4 vCPUs (AMD EPYC), summing to 4.3 min.", "r²SCAN+U single point, 10 runs (spin-polarised): from 9 s (18 atoms, 147 k-points, light settings) to 26 s (18 atoms, 224 k-points) on 16 vCPUs (AMD EPYC), summing to 3.0 min.", "r²SCAN+U search for the lowest filling of the orbitals, 3 runs (spin-polarised, light settings): from 16 s (18 atoms, 12 k-points) to 2.5 min (9 atoms, 3×3×3 k-mesh) on 4 vCPUs (AMD EPYC), summing to 3.1 min.", "r²SCAN+U relaxation (9 atoms, 6×6×6 k-mesh, spin-polarised, 6 steps): 14 s on 16 vCPUs (AMD EPYC).", "r²SCAN+U single point with band energies, 3 runs (18 atoms, 224 k-points, spin-polarised): from 25 s (bands at 38 k-points) to 47 s (bands at 95 k-points) on 16 vCPUs (AMD EPYC), summing to 97 s.", "Together these used 1.8 vCPU-hours."]}}